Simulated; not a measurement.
{"formula": "PdVS2", "space_group": "R-3m", "property": "optical response and colour of a metal", "method": {"name": "r²SCAN", "program": "dft", "known_error": "In our tests on 21 metals, its reflectance near 633 nm missed the measured one by 4 percentage points in the median, but by 19 to 28 in copper, TiN and AuAl₂, and in an earlier test by 38 in VN."}, "notes": ["The spectrum is that of independent particles, without local fields or spin–orbit coupling. The free electrons' damping isn't calculated, but taken as 0.1 eV. The transitions between bands are smeared by 0.1 eV, and their lifetimes, which would smooth peaks and dips, are left out.", "A reflectance is a flat surface's at normal incidence, and the colour is that of its mirror reflection in daylight. They and ε are means over polarisations. The film is free-standing and has that mean ε, and the sunlight is AM1.5G. The sphere is far smaller than the wavelength, and a value for a range is a mean over photon energy.", "These are the figures of the magnetic order that is given, and can change much with that order. The plasma energy and colour can be far off if the moments are false. Its magnetic order, with its orbitals, has less symmetry than the structure, and so adds to any difference between polarisations. Domains, or warmth, would average that part out.", "The lowest plasmon is taken as the first energy at which ε₁ rises through zero with an ε₂ under 2, or under 5 if that zero is sharp. The strongest peak of energy loss can lie far higher. Over 8 eV ε₁ often grazes zero, so the plasmon can be many eV wide, and another zero could have counted. Its energy hasn't been tested against measurement.", "The remaining notes are on the crystal's structure and ground state.", "A non-collinear magnetic order, of which none was calculated, may be lower.", "Without a U, r²SCAN can turn an insulating sulfide or selenide with moments into a metal, as r²SCAN did GaV₄S₈ in our tests, though most such metals had no gap in HSE06 either.", "r²SCAN can give a metal moments that are too large, or that the real one lacks, and can choose the wrong order."], "caution": "The crystal's structure or ground state is in some doubt; see the notes after the results.", "values": {"unscreened_plasma_energy_of_free_electrons_eV": 2.81, "polarisation_of_plasmon_and_onset": "across c", "lowest_plasmon_eV": 21.68, "interband_onset_eV": null, "reflectance_percent": {"450 nm": 38, "550 nm": 45, "633 nm": 49, "650 nm": 49}, "permittivity_at_633_nm": {"ε1": 2.9, "ε2": 14}, "interband_ε2": {"0.5 eV": 55, "0.75 eV": 41, "1 eV": 30, "1.25 eV": 19, "1.5 eV": 15, "2 eV": 14, "3 eV": 8.2, "5 eV": 7.2}, "colour_CIELAB": {"L*": 74, "a*": -1, "b*": 8, "C*": 8}, "sunlight_absorbed_by_an_opaque_piece_percent": 49, "daylight_through_a_10_nm_film_percent": 34, "width_of_hyperbolic_range_eV": null, "absorption_of_a_small_sphere_in_water_um2_per_um3": {"400 to 700 nm": 21, "700 to 1350 nm": 7.0}, "mean_interband_ε2_from_800_to_2500_nm": 31}, "structure": {"cell": {"a": 3.187, "c": 22.424}, "sites": [["Pd", "3a", 0, 0, 0], ["V", "3b", 0, 0, 0.5], ["S", "6c", 0, 0, 0.1019]], "relaxed_in": "r²SCAN", "starting_structure": "a calculated one from the Alexandria database"}, "ground_state": {"method": "r²SCAN", "program": "dft", "energy_above_hull_meV_per_atom": 137, "magnetic_order": "antiferromagnetic"}, "notes_on_the_results": {"notes": ["The free electrons' plasma energy is 2.81 eV (3.1 across c and 2.0 along c). The plasmon is given for light polarised across c, where the crystal conducts best. That polarisation's ε₁ first rises through zero at 2.75 eV, but with an ε₂ of 8.3 that is too damped to count as a plasmon. The lowest zero that is sharp, or has little loss, is the plasmon at 21.68 eV.", "Up to 8 eV, the mean ε₂ of the transitions between bands has a local peak of 11 at 4.0 eV. For light polarised across c, the ε₂ of the transitions between bands is already over 1 at 0.3 eV, the lowest energy that is looked at, so no onset is given. A clear window, in which it stays under 1 just above the plasmon, is looked for only where the plasmon lies under 5 eV.", "At 633 nm, by axis, ε is −2.2 + 12i across c and 13 + 17i along c. Depending on the polarisation, the reflectance runs from 46 to 53%, a contrast of 7 points.", "The absorption of a small sphere of it in water has no strong, clear peak between 0.5 and 5 eV, but rises to 57 μm² per μm³ by 5 eV. The sphere's plasmon needs ε₁ near −3.5 and a small ε₂.", "From 4.34 eV to 7.31 eV, ε₁ is negative for one polarisation and positive for another, and that is the widest of several such stretches. But to count as hyperbolic it has to be larger in size than ε₂ in both, and no such range is 0.05 eV wide. Within that stretch it comes nearest at 7.04 eV, where ε is −0.51 + 3.4i across c and 1.3 + 6.4i along c.", "The order of its spins splits polarisations that the structure makes alike, so its contrast between polarisations and any hyperbolic range may owe something to that order, and aren't given as values.", "The remaining notes are on the crystal's structure and ground state.", "Another structure of this formula, one from OQMD in space group P6_3/mmc, lies 45 meV per atom below the crystal.", "In its magnetic order, a distortion strains the crystal by up to 0.4%, which is averaged out in the structure that is given."]}, "run_times": {"this_property": ["r²SCAN single point with independent-particle optics (8 atoms, 1,944 k-points, 104 bands, k·p interpolation between the k-points, spin-polarised): 2.8 min on 16 vCPUs (AMD EPYC)."]}}